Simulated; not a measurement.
{"formula": "K3Ta3O6(BO3)2", "space_group": "P-62m", "property": "Raman spectrum", "method": {"name": "harmonic modes at Γ, from force constants, Born charges and Raman tensors by perturbation theory in r²SCAN, with Placzek's formula for a powder's areas at 532 nm and 300 K, off resonance", "program": "The DFT code, with our own scripts for the modes, their symmetries and their areas", "known_error": "In our tests on 40 insulators, half of 110 measured Raman lines were met within 1.4%, and nine in ten within 7%; the line of largest area was the one that is measured strongest in 8 of 10 crystals (whose spectra we took from memory), and no efficiency was set against a measured one."}, "notes": ["Strongest means of largest area. Widths aren't calculated, and a narrow line may stand taller.", "Only a few kinds of bond are examined in naming a mode's motion, so it may also stretch others.", "Stability away from Γ wasn't calculated.", "The values leave out spin–orbit coupling.", "The remaining notes are on the crystal's structure and ground state.", "In a wide-gap oxide of Ti, V, Nb, Ta, Mo or W, the gap in r²SCAN is typically 0 to 15% below the measured edge of absorption, by our tests."], "structure": {"cell": {"a": 8.804, "c": 3.904}, "sites": [["K", "3f", 0.4045, 0, 0], ["Ta", "3g", 0.7537, 0, 0.5], ["B", "2d", "1/3", "2/3", 0.5], ["O", "3f", 0.7367, 0, 0], ["O", "3g", 0.1802, 0, 0.5], ["O", "6k", 0.1879, 0.6846, 0.5]], "relaxed_in": "r²SCAN", "starting_structure": "a measured one from the Crystallography Open Database"}, "values": {"lines_allowed_by_symmetry": 25, "strongest_line_cm-1": 52, "strongest_line_percent_of_area": 39, "strongest_line_efficiency_1e-9_per_cm_per_sr": 180, "total_efficiency_1e-9_per_cm_per_sr": 480, "lines": [{"frequency_cm-1": 52, "symmetry": "E″", "area_percent_of_strongest": 100, "kinetic_energy_and_motion": "Ta 97%"}, {"frequency_cm-1": 104, "symmetry": "E′", "area_percent_of_strongest": "<1", "kinetic_energy_and_motion": "K 91%"}, {"frequency_cm-1": 120, "symmetry": "E″", "area_percent_of_strongest": 2, "kinetic_energy_and_motion": "K 95%"}, {"frequency_cm-1": 135, "symmetry": "E′", "area_percent_of_strongest": 5, "kinetic_energy_and_motion": "Ta 48%, O 26%, K 24%"}, {"frequency_cm-1": 136, "symmetry": "A1′", "area_percent_of_strongest": 1, "kinetic_energy_and_motion": "K 94%"}, {"frequency_cm-1": 141, "symmetry": "E″", "area_percent_of_strongest": 21, "kinetic_energy_and_motion": "O 95%; turns BO₃ groups"}, {"frequency_cm-1": 150, "symmetry": "E′", "area_percent_of_strongest": "<1", "kinetic_energy_and_motion": "K 62%, O 22%, Ta 16%"}, {"frequency_cm-1": 202, "symmetry": "A1′", "area_percent_of_strongest": 5, "kinetic_energy_and_motion": "Ta 48%, O 48%"}, {"frequency_cm-1": 202, "symmetry": "E″", "area_percent_of_strongest": 1, "kinetic_energy_and_motion": "O 98%; turns BO₃ groups"}, {"frequency_cm-1": 225, "symmetry": "A1′", "area_percent_of_strongest": 7, "kinetic_energy_and_motion": "O 86%"}, {"frequency_cm-1": 230, "symmetry": "E′", "area_percent_of_strongest": "<1", "kinetic_energy_and_motion": "O 70%, Ta 22%"}, {"frequency_cm-1": 269, "symmetry": "E′", "area_percent_of_strongest": 22, "kinetic_energy_and_motion": "O 90%"}, {"frequency_cm-1": 288, "symmetry": "E″", "area_percent_of_strongest": "<1", "kinetic_energy_and_motion": "O 99%"}, {"frequency_cm-1": 297, "symmetry": "E′", "area_percent_of_strongest": 19, "kinetic_energy_and_motion": "O 76%, Ta 20%"}, {"frequency_cm-1": 309, "symmetry": "E′", "area_percent_of_strongest": 2, "kinetic_energy_and_motion": "O 91%"}, {"frequency_cm-1": 363, "symmetry": "A1′", "area_percent_of_strongest": "<1", "kinetic_energy_and_motion": "O 66%, Ta 32%"}, {"frequency_cm-1": 403, "symmetry": "E′", "area_percent_of_strongest": 3, "kinetic_energy_and_motion": "O 85%"}, {"frequency_cm-1": 438, "symmetry": "A1′", "area_percent_of_strongest": 12, "kinetic_energy_and_motion": "O 100%"}, {"frequency_cm-1": 526, "symmetry": "E″", "area_percent_of_strongest": 19, "kinetic_energy_and_motion": "O 100%; stretches Ta–O"}, {"frequency_cm-1": 633, "symmetry": "E′", "area_percent_of_strongest": "<1", "kinetic_energy_and_motion": "O 86%; bends BO₃ groups"}, {"frequency_cm-1": 644, "symmetry": "E′", "area_percent_of_strongest": "<1", "kinetic_energy_and_motion": "O 84%; bends BO₃ groups"}, {"frequency_cm-1": 797, "symmetry": "E′", "area_percent_of_strongest": 2, "kinetic_energy_and_motion": "O 87%; stretches Ta–O"}, {"frequency_cm-1": 1083, "symmetry": "A1′", "area_percent_of_strongest": 9, "kinetic_energy_and_motion": "O 100%; stretches B–O symmetrically"}, {"frequency_cm-1": 1241, "symmetry": "E′", "area_percent_of_strongest": 25, "kinetic_energy_and_motion": "B 74%, O 26%; stretches B–O antisymmetrically"}, {"frequency_cm-1": 1338, "symmetry": "E′", "area_percent_of_strongest": "<1", "kinetic_energy_and_motion": "B 64%, O 35%; stretches B–O antisymmetrically"}], "optical_modes_by_where_symmetry_allows_them": {"Raman": "6A1′ + 6E″", "infrared": "5A2″", "Raman and infrared": "13E′", "neither Raman nor infrared": "2A1″ + 6A2′"}, "mean_electronic_permittivity": 3.87}, "ground_state": {"method": "r²SCAN", "program": "dft", "energy_above_hull_meV_per_atom": 0, "magnetic_order": "none"}, "notes_on_the_results": {"notes": ["For the three strongest lines, the sites with at least 15% of the kinetic energy are: Ta (97%) in the E″ line at 52 cm⁻¹; B (74%) and O3 (26%) in the E′ line at 1241 cm⁻¹; O1 (69%) in the E′ line at 269 cm⁻¹. An element's sites are numbered in the structure's order.", "Polar modes are given at their transverse frequencies, with only the Raman area that is scattered within about 15 cm⁻¹ of those. Their longitudinal and oblique waves scatter at other frequencies, up to 1417 cm⁻¹, and are left out of the lines, the total and the shares."]}, "run_times": {"this_property": ["r²SCAN DFPT Γ-point phonons, permittivity and Born charges with their ground state (20 atoms, 54 k-points, further k-points of its own for the field's response): 1.9 min on 4 vCPUs (Intel Xeon 6975P-C).", "r²SCAN DFPT Raman tensors and χ⁽²⁾ with their ground state (20 atoms, 16 k-points, 54-point k-mesh for the density and further k-points of its own for the field's response): 8 s on one H100 GPU.", "Together these used 7.6 vCPU-minutes and 8 s of an H100."]}}